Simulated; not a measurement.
{"formula": "KCuS", "space_group": "Pnma", "property": "point defect", "of": {"defect": "Zn on Cu's site"}, "method": {"name": "r²SCAN+rVV10 supercell at one k-point, searched from several starting structures in PBEsol, corrected for its size, and set against HSE06's band edges", "program": "VASP 6.6.1, with our DFT code for the band edges and the permittivity, and pydefect 0.10.1 for the correction"}, "notes": ["Charges from +1 to −1 were calculated, in a supercell of 48 atoms whose images lie 12.1 Å apart. There, at one mean-value k-point, away from Γ, VASP relaxed eleven defect structures with PBEsol, and then, with r²SCAN+rVV10, the best at each charge that the defect held. A relaxation stops, often at its first step in the second functional, once it is predicted to gain under 4 meV more in the first or 8 meV in the second, and that gain is counted. One that runs out of steps may have up to 50 meV left. The size correction (after Kumagai and Oba) uses a static permittivity of 5.1 to 6.7 by axis.", "The remaining notes are on the crystal's structure and ground state.", "A real form can lie above another if it is made at high pressure or temperature. DFT can also misrank two forms, as r²SCAN puts rutile above anatase, and hcp Co above bcc.", "r²SCAN+rVV10 puts Cu's and Ag's filled d levels too high, so such a compound's gap is typically 0.6 to 1.1 eV too narrow, and can close."], "caution": "Some of these results are doubtful; see the notes after them.", "structure": {"cell": {"a": 10.629, "b": 5.224, "c": 6.179}, "sites": [["K", "4c", 0.1556, 0.25, 0.4791], ["Cu", "4a", 0, 0, 0], ["S", "4c", 0.4114, 0.25, 0.7278]], "relaxed_in": "r²SCAN+rVV10", "starting_structure": "a calculated one from the Materials Project"}, "values": {"host_band_gap_eV": 2.94, "stable_charges": [1, 0, -1], "transition_levels": [{"charges": "+1/0", "above_valence_band_eV": 1.95, "below_conduction_band_eV": 1.0}, {"charges": "0/-1", "above_valence_band_eV": 2.47, "below_conduction_band_eV": 0.47}], "formation_energy_with_fermi_level_at_valence_band_top_eV": {"+1": 0.3, "0": 2.25, "-1": 4.71}, "formation_energy_with_fermi_level_in_mid_gap_eV": 1.77, "growth_for_these_energies": {"favours_the_defect": "most", "chemical_potentials_from_elements_at_0_K_eV": {"Zn": -1.27, "Cu": 0.0}, "in_equilibrium_with": ["the phases into which the crystal would decompose, in its place", "elemental Cu", "solid K₃CuS₂ (structure by analogy)", "solid K₆ZnS₄ from the Materials Project"]}, "unpaired_electrons": {"+1": 0, "0": 1, "-1": 0}, "capture_of_a_carrier": {"charge_before": 0, "captures": "hole", "zero_phonon_line_eV": 1.94, "relaxation_energy_eV": 0.74, "mean_phonon_energy_meV": 22, "huang_rhys_factor": 34.3, "classical_barrier_to_nonradiative_capture_eV": 0.49, "emission_peak_if_radiative_eV": 1.2, "emission_width_at_300_K_eV": 0.47}}, "ground_state": {"method": "r²SCAN+rVV10", "program": "our DFT code", "energy_above_hull_meV_per_atom": 24, "magnetic_order": "none"}, "notes_on_the_results": {"notes": ["Aligned by the mean electrostatic potential, HSE06's valence-band top lies 0.70 eV below r²SCAN+rVV10's, and its conduction-band bottom 0.34 eV above r²SCAN+rVV10's, whose gap is 1.90 eV with the supercell's settings. Unless it is said below, a deep level stays put while those edges move, so its depth changes by that edge's shift.", "At a charge of +1, it has 2 S at 2.16 Å and 2 Cu at 2.59 Å, where Cu had 2 S at 2.14 Å and 2 Cu at 2.61 Å. At a charge of 0, with one unpaired electron and 59% of the atoms' spin on one Zn, one S and one Cu, it has 2 S at 2.25 to 2.30 Å and 1 Cu at 2.42 Å, where Cu had 2 S at 2.14 Å and 1 Cu at 2.61 Å, and lies 0.8 Å off the site. At a charge of −1, it has 1 Cu at 2.44 Å, 2 S at 2.45 to 2.73 Å and 3 K at 3.14 to 3.29 Å, where Cu had 2 S at 2.14 Å and 1 Cu at 2.61 Å, and lies 1.4 Å off the site.", "These energies put the crystal 24 meV per atom above its competing phases of other formulas, which is within the functional's error, so it is taken as level with them, which narrows the chemical potentials' range or fixes them.", "At a charge of 0 the defect can capture a hole from the valence-band top, which frees 1.94 eV. The atoms then move, by 7.1 amu^½ Å in mass-weighted distance, and give 0.74 eV to phonons, so the emission peaks at 1.20 eV. Of that relaxation, 0.15 eV is the correction for the cell's size, mostly for the ions' polarisation beyond it. The motion and its forces are only those within the cell. By the forces that set off that motion, the phonons' mean energy is 22 meV, and so the Huang–Rhys factor is 34. That makes the band 0.30 eV wide at half its height in the cold, and 0.47 eV at 300 K. The two states' parabolas cross 0.49 eV up, which is the classical barrier to capture without light. Any error in HSE06's gap passes into these energies. Stiff modes rule the phonons' mean energy, so the Huang–Rhys factor is a lower bound. In our tests in GaN, this method's emission peaks were 0.15 to 0.9 eV too low.", "Only the nearest neighbours are listed, so longer bonds may be left out. HSE06 often makes so wide a gap too narrow, by a few tenths of an eV or, in the widest, by over 2 eV, so levels may lie further from one edge or both than is given, and one just inside the true gap may be missed. The edges' error also passes into the formation energies of charged states, and of those with a shallow or localised carrier.", "The remaining notes are on the crystal's structure and ground state.", "Another structure of this formula, one from Alexandria in space group Cmcm, lies 12 meV per atom below the crystal."], "on_the_method": {"known_error": "Twenty donors' levels were 0.15 eV from measured ones on average, but the seven deeper than 0.1 eV were 0.4 off and the worst 1.4; formation energies were 0.5 eV off for Schottky and Frenkel pairs, nearly all in halides, and a like calculation of neutral oxygen vacancies was 0.8 eV off."}}, "run_times": {"this_property": ["Our DFT code, r²SCAN single point, 2 runs (12 atoms): 11 s (36 k-points) and 14 s (108 k-points) on 4 vCPUs (AMD EPYC).", "Our DFT code, r²SCAN single point with band energies (12 atoms, 36 k-points, bands at 67 k-points): 7 s on 16 vCPUs (AMD EPYC).", "Our DFT code, r²SCAN single point with band energies (12 atoms, 36 k-points, bands at 15 k-points): 12 s on 4 vCPUs (AMD EPYC).", "Our DFT code, HSE06 single point with band energies (12 atoms, 32 k-points, bands at 1 k-point): 89 s on 16 vCPUs (AMD EPYC).", "Our DFT code, r²SCAN single point with band energies (12 atoms, 64 k-points, bands at 4 k-points): 13 s on 4 vCPUs (AMD EPYC).", "Our DFT code, r²SCAN DFPT Γ-point phonons, permittivity and Born charges with their ground state (12 atoms, 48 k-points, further k-points of its own for the field's response): 76 s on 16 vCPUs (AMD EPYC).", "pydefect, finite-size charge corrections, 12 runs: 2 to 3 s each on 4 vCPUs, summing to 28 s.", "Its runs, timed or not, include those on the perfect crystal, and any on an element, but not those behind its hull of competing phases."]}}